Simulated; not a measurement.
{"formula": "PaNbVO6", "space_group": "P-31c", "property": "effective masses", "method": {"name": "r²SCAN+U without spin–orbit coupling or phonons, as the bare bands' conductivity masses, averaged over each edge's carriers at 300 K", "program": "The DFT code and BoltzTraP2 26.3.1"}, "notes": ["A carrier's mass is the harmonic mean over directions.", "The distance to the next band is the least at one k-point, among the states within 0.1 eV of the edge.", "The moments are held in their order, which a real crystal may have lost at 300 K. Another order, even of nearly the same energy, can halve or double a heavy mass.", "Values are capped at 50 mₑ. A heavier mass is only rough, and the interpolation's noise can make it far too light.", "These masses can depend strongly on the U, and with the same U two codes differed by a quarter in one of our tests. Real carriers in such a crystal may hop as small polarons, which are left out.", "In reality an actinide's 5f bands are much changed by spin–orbit coupling and by correlation, which are left out, so the figures for any edge that is made of them are only a rough guide.", "Coordinates of k are in the reciprocal axes of the conventional cell.", "The remaining notes are on the crystal's structure and ground state.", "Few compounds of Pa have been made, so a missing competing phase is likelier than usual.", "In our tests on oxides, the gap in r²SCAN with a U missed measured ones by 0.5 eV on average, and was about as often too wide as too narrow.", "r²SCAN+U can choose the wrong magnetic order, or give one to a crystal that really has none."], "caution": "Some of these results are doubtful; see the notes after them.", "structure": {"cell": {"a": 5.281, "c": 9.136}, "sites": [["Pa", "2c", "1/3", "2/3", 0.25], ["Nb", "2b", 0, 0, 0], ["V", "2d", "2/3", "1/3", 0.25], ["O", "12i", 0.0146, 0.3209, 0.6237]], "relaxed_in": "r²SCAN+U (U = 1 eV on V)", "starting_structure": "a calculated one from the Alexandria database"}, "values": {"electron_mass_mₑ": 5.5, "electron_masses_by_direction_mₑ": {"in the ab plane": 6.7, "along c": 4.0}, "electron_density_of_states_mass_mₑ": 9.7, "effective_density_of_conduction_states_at_300_K_per_cm3": 7.6e+20, "conduction_bottom_at": "M", "distance_to_the_next_conduction_band_of_its_spin_eV": 0.02, "hole_mass_mₑ": 32, "hole_masses_by_direction_mₑ": {"in the ab plane": 22, "along c": "over 50"}, "hole_density_of_states_mass_mₑ": 19, "effective_density_of_valence_states_at_300_K_per_cm3": 2e+21, "valence_top_at": "near k = (0.32, 0.32, 0.27)", "distance_to_the_next_valence_band_of_its_spin_eV": 0.09}, "ground_state": {"method": "r²SCAN+U", "program": "dft", "energy_above_hull_meV_per_atom": 94, "magnetic_order": "antiferromagnetic", "kind_of_order_is_decided_in_this_method": false}, "notes_on_the_results": {"notes": ["Holes, whose edge lies at a point near k = (0.32, 0.32, 0.27): 21.9 mₑ in the ab plane and 380 along c, with a harmonic mean of 31.9. Their density-of-states mass, with all bands and valleys, is 18.6 mₑ. At the edge's own wavevector, the next band of its spin lies 0.20 eV lower. Among the states within 0.1 eV of the edge, that vertical distance falls to about 0.09 eV.", "The gap of these bands, 1.23 eV, is well under HSE06's, 2.08, but HSE06 can overstate the gaps of such compounds, so either may be the nearer.", "The remaining notes are on the crystal's structure and ground state.", "The magnetic order is undecided, since the lowest states are too close to rank with confidence.", "The gap depends on the order: in r²SCAN+U and on the same k-points, another state, with a net moment of 3.0 μB per formula unit, has a gap that is 0.10 eV narrower."], "on_the_method": {"known_error": "We have no test on magnets or on bands as narrow as its electrons' and holes', whose masses depend strongly on the functional and the U, and whose real carriers often hop as small polarons."}}, "run_times": {"this_property": ["r²SCAN+U single point with band energies, 5 runs (18 atoms, 196 k-points, spin-polarised): from 44 s (bands at 1 k-point) to 3.1 min (bands at 320 k-points) on 16 vCPUs (Intel Xeon), summing to 8.1 min.", "BoltzTraP2, band interpolation and Boltzmann transport (18 atoms, 20 bands, 155 irreducible k-points): 8 s on 4 vCPUs (Intel Xeon).", "Together these used 2.2 vCPU-hours."]}}